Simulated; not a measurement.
{"formula": "Ag6Au", "space_group": "R-3m", "property": "relaxed structure and formation energy", "method": {"name": "r²SCAN", "program": "dft", "known_error": "On alloys and other crystals with few anions or none in our tests, it missed measured formation enthalpies by 0.05 eV per atom and volumes by 1.5% on average. Its competing phases and elements may have used any of our builds. Put on one zero, their energies agreed within 0.13 meV per atom in nine of ten, but about one magnetic run in fifty ended in another state."}, "notes": ["A learned potential took the relaxation's first steps, and DFT finished it. No distortion of lower symmetry was looked for, except any that an order of spins or orbitals brings, so the crystal may be unstable against one.", "The values with spin–orbit coupling rest on a further run, with no atom moved. All the others leave it out.", "The hull is built from a list of measured and predicted phases of these elements, in the same method. Most of those were relaxed by a learned potential and then loosely by DFT, which in a few left the potential's cell as it was.", "In our tests the cohesive energies of 22 transition metals missed by 0.4 eV per atom on average, and a compound carries its elements' errors in proportion.", "The states at the Fermi level are averaged over about 0.1 eV.", "A label such as Ag1 counts that element's sites, in the structure's order.", "The formation energy is relative to fcc Ag and fcc Au.", "Our list of phases has no other structure of this formula, so none was compared."], "caution": "Some of these results are doubtful; see the notes after them.", "structure": {"cell": {"a": 4.615, "c": 19.851}, "sites": [["Ag", "6c", 0, 0, 0.1426], ["Ag", "6c", 0, 0, 0.2854], ["Ag", "6c", 0, 0, 0.4289], ["Au", "3a", 0, 0, 0]], "relaxed_in": "r²SCAN", "before_relaxation": {"source": "a calculated one from the Alexandria database", "space_group": "R-3m", "cell": {"a": 4.671, "c": 20.039}, "sites": [["Ag", "6c", 0, 0, 0.1426], ["Ag", "6c", 0, 0, 0.2855], ["Ag", "6c", 0, 0, 0.4289], ["Au", "3a", 0, 0, 0]]}}, "values": {"formation_energy_eV_per_atom": -0.002, "energy_above_hull_meV_per_atom": 34, "cohesive_energy_eV_per_atom": 2.95, "band_gap_eV": 0.0, "states_at_fermi_level_per_eV_per_atom": 0.26, "unenhanced_sommerfeld_coefficient_mJ_per_K2_per_mol_of_atoms": 0.6, "density_g_per_cm3": 11.49, "volume_Å3_per_atom": 17.44, "magnetic_order": "none", "formation_energy_with_spin_orbit_eV_per_atom": 0.0, "band_gap_with_spin_orbit_eV": 0.0, "states_at_fermi_level_with_spin_orbit_per_eV_per_atom": 0.26, "dimensions_of_bonding": 3, "is_polar": false, "nearest_neighbours_Å": {"Ag–Ag": 2.82, "Ag–Au": 2.83}, "neighbours": {"Ag1": "13 Ag (7 at 2.82 to 2.83 and 6 at 3.26 to 3.27 Å) and 1 Au at 2.83 Å", "Ag2": "11 Ag (5 at 2.83 to 2.85 and 6 at 3.26 to 3.28 Å) and 3 Au at 2.83 Å", "Ag3": "11 Ag (8 at 2.82 to 2.85 and 3 at 3.27 Å) and 3 Au at 3.27 Å", "Au": "14 Ag (8 at 2.83 and 6 at 3.27 Å)"}, "lowest_mixture_of_other_formulas": [{"formula": "Ag8Au", "space_group": "I4/mmm", "share_of_atoms": 0.771, "formation_energy_eV_per_atom": -0.03, "structure_is_from": "Alexandria"}, {"formula": "Ag3Au", "space_group": "Pm-3m", "share_of_atoms": 0.229, "formation_energy_eV_per_atom": -0.059, "structure_is_from": "the Materials Project"}], "energy_above_that_mixture_meV_per_atom": 34}, "notes_on_the_results": {"notes": ["In a separate calculation of its elastic constants at 0 K, a strain lowered the structure's energy, so it came out mechanically unstable. These values are for it undistorted.", "The relaxed crystal is itself among the listed phases, one from Alexandria.", "No lower state came from starting with parallel spins."]}, "run_times": {"relaxation_and_ground_state": ["The learned potential PET-MAD, first guess at the structure, which DFT may not use (7 atoms): 11 s on 4 vCPUs (AMD EPYC).", "r²SCAN single point, 5 runs (7 atoms): from 7 s (320 k-points, light settings) to 16 s (864 k-points) on 4 vCPUs (AMD EPYC), summing to 54 s.", "r²SCAN relaxation (7 atoms, 320 k-points, 4 steps): 15 s on 4 vCPUs (AMD EPYC).", "r²SCAN relaxation (7 atoms, 864 k-points, 4 steps): 11 s on 16 vCPUs (AMD EPYC).", "r²SCAN single point with band energies (7 atoms, 392 k-points, bands at 168 k-points): 21 s on 4 vCPUs (AMD EPYC).", "r²SCAN single point with density of states (7 atoms, 196 k-points, 1,568-point k-mesh for the density of states): 17 s on 4 vCPUs (AMD EPYC).", "r²SCAN+SOC single point with density of states (7 atoms, 196 k-points, 1,568-point k-mesh for the density of states): 20 s on 16 vCPUs (AMD EPYC).", "Together these used 16 vCPU-minutes."]}}